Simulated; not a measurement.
{"formula": "Ag3TiS4", "space_group": "I-42m", "property": "relaxed structure and formation energy", "method": {"name": "r²SCAN", "program": "dft", "known_error": "On compounds other than oxides and halides in our tests, it missed measured formation enthalpies by 0.06 eV per atom and volumes by 1.6% on average. Its competing phases and elements may have used any of our builds. Put on one zero, their energies agreed within 0.13 meV per atom in nine of ten, but about one magnetic run in fifty ended in another state."}, "notes": ["A learned potential took the relaxation's first steps, and DFT finished it. No distortion of lower symmetry was looked for, except any that an order of spins or orbitals brings, so the crystal may be unstable against one.", "The hull is built from a list of measured and predicted phases of these elements, in the same method. Most of those were relaxed by a learned potential and then loosely by DFT, which in a few left the potential's cell as it was.", "In our tests the cohesive energies of 22 transition metals missed by 0.4 eV per atom on average, and a compound carries its elements' errors in proportion.", "The states at the Fermi level are averaged over about 0.1 eV.", "A label such as Ag1 counts that element's sites, in the structure's order.", "The formation energy is relative to fcc Ag, ω-Ti (lower in r²SCAN than its usual form) and orthorhombic S₈."], "values": {"formation_energy_eV_per_atom": -0.567, "energy_above_hull_meV_per_atom": 67, "cohesive_energy_eV_per_atom": 3.71, "band_gap_eV": 0.0, "states_at_fermi_level_per_eV_per_atom": 0.72, "unenhanced_sommerfeld_coefficient_mJ_per_K2_per_mol_of_atoms": 1.71, "density_g_per_cm3": 4.56, "volume_Å3_per_atom": 22.75, "magnetic_order": "none", "dimensions_of_bonding": 3, "is_polar": false, "nearest_neighbours_Å": {"Ti–S": 2.27, "Ag–S": 2.52}, "neighbours": {"Ag1": "4 S at 2.52 Å [AgS₄ tetrahedron, angles 106 to 118°]", "Ag2": "4 S at 2.52 Å [AgS₄ tetrahedron]", "Ti": "4 S at 2.27 Å [TiS₄ tetrahedron]", "S": "1 Ti at 2.27 Å and 3 Ag at 2.52 Å"}, "lowest_mixture_of_other_formulas": [{"formula": "Ag2S", "space_group": "Cmcm", "share_of_atoms": 0.5, "formation_energy_eV_per_atom": -0.125, "structure_is_from": "the Materials Project"}, {"formula": "TiS2", "space_group": "P-3m1", "share_of_atoms": 0.375, "formation_energy_eV_per_atom": -1.498, "structure_is_from": "the Materials Project"}, {"formula": "AgS2", "space_group": "Pa-3", "share_of_atoms": 0.125, "formation_energy_eV_per_atom": -0.08, "structure_is_by_analogy": true}], "energy_above_that_mixture_meV_per_atom": 67}, "structure": {"cell": {"a": 5.672, "c": 11.314}, "sites": [["Ag", "2a", 0, 0, 0], ["Ag", "4d", 0, 0.5, 0.25], ["Ti", "2b", 0, 0, 0.5], ["S", "8i", 0.2317, 0.2317, 0.3846]], "relaxed_in": "r²SCAN", "before_relaxation": {"source": "a calculated one from the Alexandria database", "space_group": "I-42m", "cell": {"a": 5.711, "c": 11.386}, "sites": [["Ag", "2a", 0, 0, 0], ["Ag", "4d", 0, 0.5, 0.25], ["Ti", "2b", 0, 0, 0.5], ["S", "8i", 0.2313, 0.2313, 0.3847]]}}, "notes_on_the_results": {"notes": ["Through its 4 S, each Ag shares corners with 8 Ag (Ag–S–Ag 105°) and 4 Ti. Through its 4 S, Ti shares corners with 12 Ag.", "Another structure of this formula, one from Alexandria in space group P-43m, lies 3 meV per atom below the crystal, which counts as a tie, and its volume is about 20% larger.", "No lower state came from starting with parallel or opposed spins."]}, "run_times": {"relaxation_and_ground_state": ["The learned potential PET-MAD, first guess at the structure, which DFT may not use (8 atoms): 12 s on 4 vCPUs (AMD EPYC).", "r²SCAN single point, 9 runs (8 atoms): from 6 s (6×6×6 k-mesh, light settings) to 16 s (75 k-points, spin-polarised) on 4 vCPUs, summing to 1.7 min.", "r²SCAN single point, 3 runs (16 atoms, spin-polarised, light settings): from 10 s (100 k-points) to 13 s (108 k-points) on 16 vCPUs (AMD EPYC), summing to 33 s.", "r²SCAN relaxation (8 atoms, 200 k-points, 5 steps): 23 s on 4 vCPUs (Intel Xeon).", "r²SCAN single point with band energies (8 atoms, 245 k-points, bands at 105 k-points): 29 s on 4 vCPUs (Intel Xeon).", "Together these used 20 vCPU-minutes."]}}